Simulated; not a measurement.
{"formula": "Tl3Pb2Br8", "space_group": "C2/m", "property": "magnetic ground state among collinear orders", "method": {"name": "r²SCAN+rVV10", "program": "dft", "known_error": "On oxides and halides that come out as metals without a U in our tests, it told rightly whether a magnet has a net moment or is an antiferromagnet in 25 of 44, and gave moments to 32 of 38 that have no magnetic order. Its competing phases and elements may have used any of our builds. Put on one zero, their energies agreed within 0.13 meV per atom in nine of ten, but about one magnetic run in fifty ended in another state."}, "notes": ["The moments are spins alone, and a site's is that within a sphere whose radius is about 0.4 of its atom's shortest bond.", "A label such as Tl2 counts that element's sites, in the structure's order.", "The values with spin–orbit coupling rest on a further run, with no atom moved and the spins started along c. All the others leave it out.", "Without a U, r²SCAN+rVV10 can turn an insulating oxide or halide with moments into a metal.", "r²SCAN+rVV10 can give a metal moments that are too large, or that the real one lacks, and can choose the wrong order."], "caution": "Some of these results are doubtful; see the notes after them.", "values": {"magnetic_order": "ferromagnetic", "kind_of_order_is_decided_in_this_method": false, "net_moment_μB_per_formula_unit": 0.98, "magnetisation_T": 0.025, "site_moments_μB": {"Tl2": 0.11, "Br1": 0.11, "Br2": 0.13, "Br3": 0.04}, "spin_polarisation_at_fermi_level_percent": -58, "with_spin_orbit": {"net_spin_moment_μB_per_formula_unit": 0.96}, "without_it_on_the_same_k_points": {"net_spin_moment_μB_per_formula_unit": 0.98}, "list_of_orders": [{"order": "parallel spins", "energy_meV_per_magnetic_atom": 0}, {"order": "no moments", "energy_meV_per_magnetic_atom": 2.7}]}, "structure": {"cell": {"a": 15.701, "b": 8.837, "c": 7.111, "beta": 110.4}, "sites": [["Tl", "2a", 0, 0, 0], ["Tl", "4h", 0, 0.2634, 0.5], ["Pb", "4i", 0.2503, 0, 0.4815], ["Br", "4i", 0.1311, 0, 0.7407], ["Br", "4i", 0.3671, 0, 0.23], ["Br", "8j", 0.1332, 0.2649, 0.2437]], "relaxed_in": "r²SCAN+rVV10", "starting_structure": "a calculated one from the Alexandria database"}, "ground_state": {"method": "r²SCAN+rVV10", "program": "dft", "energy_above_hull_meV_per_atom": 121}, "notes_on_the_results": {"notes": ["By their coarse meshes of k-points, the list's energies can be several meV off.", "The polarisation is averaged over about 0.1 eV, and is negative since it favours the minority spin.", "The crystal's relaxation moved far from the starting structure.", "The magnetic order is undecided, since the lowest states are too close to rank with confidence. One of them has no moments, and the values are for another.", "No state is clearly lower than this one, of those found from seven collinear starts. The list's distances and energies, per magnetic atom, are from rougher runs with fewer k-points, on the structure relaxed from parallel spins. With the two compared states relaxed and with the full k-points, the best other state lies 1.1 meV per magnetic atom higher. One rougher run, whose opposed spins are slight within the atomic spheres, ended 1.3 meV per magnetic atom above parallel spins, and isn't counted among the other states. The atoms that count as magnetic here are 2/3 of the Tl and half of the Br.", "The majority spin has a gap of 2.31 eV, with the Fermi level within 0.05 eV of its lower edge."]}}